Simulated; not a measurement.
{"formula": "Cs2NaFeCl6", "space_group": "Fm-3m", "property": "the band gap as a Kohn–Sham gap plus an explicit derivative discontinuity", "method": {"name": "the GLLB-SC potential, starting from the crystal as relaxed in r²SCAN+U+rVV10 (U = 2.5 eV on Fe)", "program": "GPAW 26.7.0", "run_in": "GLLB-SC", "in_general": "Kuisma and colleagues' potential (2010) models exact exchange, and jumps when an electron is added. It runs self-consistently on the ground state's structure, in any antiferromagnetic order, without spin–orbit coupling. Against measured gaps (Tran and Blaha's list, 2017), at measured cells, ours err by 0.35 eV without bias for 29 common s–p semiconductors. They average 0.8 eV too high for 19 wide-gap insulators, and 0.9 too low for four copper(I) compounds. GPAW gives the levels and the discontinuity, and our own scripts find the band edges. Any check in JDFTx uses pseudopotentials from an atomic solver of our own, since it can't read GPAW's files.", "caveats": ["GLLB-SC is erratic for antiferromagnets. In our tests Fe₂O₃'s gap lay 2.8 eV over the measured one, and those of MnO, Cr₂O₃, CoO and NiO 0.3 to 1.3 under."]}, "notes": ["GLLB-SC is erratic for antiferromagnets. In our tests Fe₂O₃'s gap lay 2.8 eV over the measured one, and those of MnO, Cr₂O₃, CoO and NiO 0.3 to 1.3 under. Where a second program found a gap too, that differed from GPAW's by up to 0.9 eV."], "structure": {"cell": {"a": 10.265}, "sites": [["Cs", "8c", 0.25, 0.25, 0.25], ["Na", "4a", 0, 0, 0], ["Fe", "4b", 0.5, 0.5, 0.5], ["Cl", "24e", 0.2664, 0, 0]], "relaxed_in": "r²SCAN+U+rVV10 (U = 2.5 eV on Fe)", "starting_structure": "a measured one from the Crystallography Open Database"}, "values": {"band_gap_in_GLLB-SC_in_eV": 4.0, "excess_of_the_least_direct_gap_over_the_band_gap_in_GLLB-SC_in_eV": 0}, "notes_on_the_results": {"notes": ["Band gap in GLLB-SC, by GPAW, on the structure and in the magnetic order that r²SCAN+U+rVV10 gave: 4.00 eV, direct. That is in the zone of the magnetic cell, which is twice as large as the crystal's primitive cell and folds its bands.", "The Kohn–Sham levels lie 3.41 eV apart, and the derivative discontinuity raises the empty ones by 0.59 eV.", "Band gap in r²SCAN+U+rVV10 itself, by our DFT code in the ground state: 2.33 eV, direct.", "Moments within atomic spheres in GLLB-SC: Fe 4.45 μB (r²SCAN+U+rVV10 has 4.09)."]}, "run_times": {"this_calculation": ["GPAW, GLLB-SC ground state and band-edge search (20 atoms, 36 k-points, spin-polarised): 14 min on 16 vCPUs (Intel Xeon)."]}}